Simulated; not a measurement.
{"formula": "La2Mg12Pt7", "space_group": "P-6", "property": "orbital make-up of the electronic states", "method": {"name": "r²SCAN, with Löwdin's projections of the states", "program": "our DFT code", "known_error": "In our tests on 61 crystals, our DFT code and VASP agreed within 0.05 eV on a centre and 1 point on a share nine times in ten, but another choice of orbitals often changes a share by 10 to 60% of itself, and typically moves a centre by 0.1 eV, or by 0.3 for an early metal's d and 0.7 for a metal's p."}, "notes": ["Our DFT code projects the states on free atoms' orbitals, made orthogonal by Löwdin's method, and our own script averages over energy, so counts and shares are approximate.", "A shell's centre is the mean energy of the middle 80% of its filled states, over all its element's atoms, and its marks are the means around their 10% and 90% points. Its count includes its share of the bonds, so a formally empty shell has one too.", "Energies are from the Fermi level, and states are counted down to −12 eV, or −17 for La 5d. A shell may have gaps between its marks, so its centre is a mean and needn't be a level. Weight in a distant band can pull a mark far out, and the centre too.", "Densities of states are of both spins, and are converged to about 5%, except beside narrow peaks and in dips. Those at the Fermi level are averaged over about 0.1 eV, so beside a steep edge they take in its tail.", "The d shell of La is wide enough to take in part of the neighbours' states, so its weight in the filled states and at the Fermi level can be too high.", "The f shell of La is empty in the free atom, so its count is mixed in from other states, and its weight in the filled states and at the Fermi level depends much on the projection.", "These states are calculated without spin–orbit coupling, which would split Pt 5d."], "caution": "Some of these results are doubtful; see the notes after them.", "structure": {"cell": {"a": 10.843, "c": 4.083}, "sites": [["La", "1a", 0, 0, 0], ["La", "1d", "1/3", "2/3", 0.5], ["Mg", "3j", 0.0933, 0.381, 0], ["Mg", "3j", 0.391, 0.2206, 0], ["Mg", "3k", 0.0574, 0.7634, 0.5], ["Mg", "3k", 0.5388, 0.1174, 0.5], ["Pt", "1e", "2/3", "1/3", 0], ["Pt", "3j", 0.0853, 0.6215, 0], ["Pt", "3k", 0.2462, 0.0471, 0.5]], "relaxed_in": "r²SCAN", "starting_structure": "a calculated one from the Alexandria database"}, "values": {"filled_shells": {"La 5d": {"electrons_per_atom": 2.3, "centre_eV": -2.62, "lower_mark_eV": -4.9, "upper_mark_eV": -0.3}, "La 4f": {"electrons_per_atom": 0.2, "centre_eV": -2.2, "lower_mark_eV": -3.9, "upper_mark_eV": -0.3}, "Pt 5d": {"electrons_per_atom": 9.4, "centre_eV": -3.36, "lower_mark_eV": -4.1, "upper_mark_eV": -2.6}}, "states_at_the_fermi_level_per_eV_per_atom": 0.39, "mean_states_per_eV_per_atom_in_ranges_from_the_fermi_level": {"−1.5 to 0 eV": 0.32, "−0.3 to 0 eV": 0.36, "0 to 0.3 eV": 0.43, "0 to 1.5 eV": 0.46}, "shares_at_the_fermi_level_percent": {"La 5d": 21, "Pt 5d": 12, "La 4f": 2, "the rest": 65}, "states_at_the_fermi_level_per_eV_per_atom_of_its_element": {"La 5d": 0.88, "La 4f": 0.081, "Pt 5d": 0.14}}, "ground_state": {"method": "r²SCAN", "program": "our DFT code", "energy_above_hull_meV_per_atom": 5, "magnetic_order": "none"}, "notes_on_the_results": {"notes": ["Within 1.5 eV of the Fermi level the density of states, per eV and atom and averaged over about 0.1 eV, is highest (0.60) at the upper end of that range. Within 1.5 eV of the Fermi level it is lowest (0.24) at −1.00 eV.", "The rest of the states lies in shells that aren't named, such as most elements' outer s, or in no orbital, as between the atoms. At the Fermi level it is so large that the named shells are a poor description. Most metals' empty p shells aren't projected on, so their neighbours' counts and shares take in part of that weight."]}, "run_times": {"this_property": ["Our DFT code, r²SCAN single point with density of states (21 atoms, 144 k-points, 784-point k-mesh for the density of states): 70 s on 16 vCPUs (AMD EPYC)."]}}